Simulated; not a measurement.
{"series": "Ti on Mo in 2H-MoS₂", "what_changes": "the dopant's concentration, and with it the shape of its ordered array", "about": "These values are gathered from the members' own records, and the series may have further members that aren't given here. A pair of members is compared in the methods that have both. The methods disagree on it if two put it in opposite orders, each by more than any stated margin, and it's otherwise too close to tell if one is within that margin. Signs are counted likewise. A percentage is null where the mean size is within the margin. Agreement between methods doesn't show that they're right.", "quantities": [{"quantity": "free electrons for each dopant, with holes negative", "methods_and_checks": ["Plane-wave PAW calculations in VASP 6.6.1 (our patched build) of ordered supercells with the undoped lattice, on r²SCAN's structures (with rVV10 in a layered host), with no spin–orbit coupling. Our own script unfolds their bands onto the host's."], "members": [{"member": "2% of the Mo sites (3.7×10²⁰ cm⁻³)", "note": "In r²SCAN, TASK and LAK its carriers are neither clearly free nor clearly bound. In TASK the undoped host has a valley further into the gap than the edge that is followed."}, {"member": "4.17% of the Mo sites (7.7×10²⁰ cm⁻³)", "note": "In r²SCAN and LAK its carriers are neither clearly free nor clearly bound. In HSE06 a band edge isn't well defined.", "HSE06": 0.0}, {"member": "12.5% of the Mo sites (2.3×10²¹ cm⁻³)", "note": "In HSE06 its carriers are neither clearly free nor clearly bound. In HSE06 a band edge isn't well defined.", "r²SCAN": -2.0, "LAK": -2.0}]}, {"quantity": "the gap between the cell's own filled and empty bands, at the undoped lattice, in eV", "methods_and_checks": ["Plane-wave PAW calculations in VASP 6.6.1 (our patched build) of ordered supercells with the undoped lattice, on r²SCAN's structures (with rVV10 in a layered host), with no spin–orbit coupling. Our own script unfolds their bands onto the host's. It's over the k-points that were run, and counts the dopant's own bands. It's negative where they overlap, and isn't given where the carriers are clearly free or a band is partly filled."], "members": [{"member": "2% of the Mo sites (3.7×10²⁰ cm⁻³)", "note": "In r²SCAN, TASK and LAK its carriers are neither clearly free nor clearly bound. In TASK the undoped host has a valley further into the gap than the edge that is followed.", "r²SCAN": 0.171, "TASK": 0.196, "LAK": 0.18}, {"member": "4.17% of the Mo sites (7.7×10²⁰ cm⁻³)", "note": "In r²SCAN and LAK its carriers are neither clearly free nor clearly bound. In HSE06 a band edge isn't well defined.", "HSE06": 0.345, "r²SCAN": 0.153, "LAK": 0.183}, {"member": "12.5% of the Mo sites (2.3×10²¹ cm⁻³)", "note": "In HSE06 its carriers are neither clearly free nor clearly bound. In HSE06 a band edge isn't well defined.", "HSE06": 0.175}], "agreement": {"margin": 0.01, "all methods": {"on_each_member's_sign": {"agree": 2, "disagree": 0}, "on_each_pair's_order": {"agree": 0, "disagree": 0, "too_close_to_tell": 1}}, "LAK against r²SCAN": {"on_each_member's_sign": {"agree": 2, "disagree": 0}, "on_each_pair's_order": {"agree": 0, "disagree": 0, "too_close_to_tell": 1}, "mean_difference": 0.0195, "mean_absolute_difference_as_percent_of_the_mean_size": 12.0, "mean_absolute_difference_in_changes_between_members_as_percent_of_their_mean_size": 116.7}}}, {"quantity": "the change in the gap between the host's band edges, at the undoped lattice, in eV", "methods_and_checks": ["Plane-wave PAW calculations in VASP 6.6.1 (our patched build) of ordered supercells with the undoped lattice, on r²SCAN's structures (with rVV10 in a layered host), with no spin–orbit coupling. Our own script unfolds their bands onto the host's. None of these functionals has the carriers' dynamical screening, which narrows a real doped crystal's gap, and only the hybrid has part of their exchange. The gap's narrowing by carriers missed our check: for Si in β-Ga₂O₃ and Zn in GaAs, HSE06 gave only about 12% of that inferred from measurements, and the meta-GGAs about 5%. It missed our check on the differences between one host's dopants. The array's shape matters. For 147 dopants in two shapes of cell, scaled to one concentration, r²SCAN's change of gap differed by a median of 0.012 eV (28% of it), and for one in ten by over 0.04 eV, or more than its own size. The edges are the host's own, at Γ and at 0.53 of the way from Γ to K, and each is the mean of any states that the dopant splits, at one k-point of the cell. Its own states, a split-off one or another valley may lie further into the gap."], "members": [{"member": "2% of the Mo sites (3.7×10²⁰ cm⁻³)", "note": "In r²SCAN, TASK and LAK its carriers are neither clearly free nor clearly bound. In TASK the undoped host has a valley further into the gap than the edge that is followed.", "r²SCAN": -0.071, "TASK": -0.087, "LAK": -0.078}, {"member": "4.17% of the Mo sites (7.7×10²⁰ cm⁻³)", "note": "In r²SCAN and LAK its carriers are neither clearly free nor clearly bound. In HSE06 a band edge isn't well defined.", "r²SCAN": -0.087, "LAK": -0.096}, {"member": "12.5% of the Mo sites (2.3×10²¹ cm⁻³)", "note": "In HSE06 its carriers are neither clearly free nor clearly bound. In HSE06 a band edge isn't well defined.", "r²SCAN": -0.286, "LAK": -0.304}], "agreement": {"margin": 0.01, "all methods": {"on_each_member's_sign": {"agree": 3, "disagree": 0}, "on_each_pair's_order": {"agree": 3, "disagree": 0}}, "LAK against r²SCAN": {"on_each_member's_sign": {"agree": 3, "disagree": 0}, "on_each_pair's_order": {"agree": 3, "disagree": 0}, "mean_difference": -0.0113, "mean_absolute_difference_as_percent_of_the_mean_size": 7.7, "mean_absolute_difference_in_changes_between_members_as_percent_of_their_mean_size": 5.1}}}, {"quantity": "the change in the gap once the lattice is free, in eV", "methods_and_checks": ["Plane-wave PAW calculations in VASP 6.6.1 (our patched build) of ordered supercells with the undoped lattice, on r²SCAN's structures (with rVV10 in a layered host), with no spin–orbit coupling. Our own script unfolds their bands onto the host's. None of these functionals has the carriers' dynamical screening, which narrows a real doped crystal's gap, and only the hybrid has part of their exchange. The gap's narrowing by carriers missed our check: for Si in β-Ga₂O₃ and Zn in GaAs, HSE06 gave only about 12% of that inferred from measurements, and the meta-GGAs about 5%. It missed our check on the differences between one host's dopants. The array's shape matters. For 147 dopants in two shapes of cell, scaled to one concentration, r²SCAN's change of gap differed by a median of 0.012 eV (28% of it), and for one in ten by over 0.04 eV, or more than its own size. The edges are the host's own, at Γ and at 0.53 of the way from Γ to K, and each is the mean of any states that the dopant splits, at one k-point of the cell. Its own states, a split-off one or another valley may lie further into the gap. To that is added the undoped host's change of gap, in r²SCAN+rVV10, under the strain that would free the doped cell."], "members": [{"member": "2% of the Mo sites (3.7×10²⁰ cm⁻³)", "note": "In r²SCAN, TASK and LAK its carriers are neither clearly free nor clearly bound. In TASK the undoped host has a valley further into the gap than the edge that is followed.", "r²SCAN": -0.11, "TASK": -0.126, "LAK": -0.117}, {"member": "4.17% of the Mo sites (7.7×10²⁰ cm⁻³)", "note": "In r²SCAN and LAK its carriers are neither clearly free nor clearly bound. In HSE06 a band edge isn't well defined.", "r²SCAN": -0.15, "LAK": -0.159}, {"member": "12.5% of the Mo sites (2.3×10²¹ cm⁻³)", "note": "In HSE06 its carriers are neither clearly free nor clearly bound. In HSE06 a band edge isn't well defined.", "r²SCAN": -0.382, "LAK": -0.4}], "agreement": {"margin": 0.01, "all methods": {"on_each_member's_sign": {"agree": 3, "disagree": 0}, "on_each_pair's_order": {"agree": 3, "disagree": 0}}, "LAK against r²SCAN": {"on_each_member's_sign": {"agree": 3, "disagree": 0}, "on_each_pair's_order": {"agree": 3, "disagree": 0}, "mean_difference": -0.0113, "mean_absolute_difference_as_percent_of_the_mean_size": 5.3, "mean_absolute_difference_in_changes_between_members_as_percent_of_their_mean_size": 4.0}}}, {"quantity": "the lattice's mean linear strain over the dopants' density, in Å³", "methods_and_checks": ["r²SCAN+rVV10 in VASP 6.6.1 (our patched build): the stress of an ordered supercell, relaxed at the undoped lattice, over the host's stiffness. Against measured lattices, for 17 dopants in Si, Ge, diamond, GaAs, GaSb and two oxides, the median error in the strain over the dopants' density was 0.25 Å³, or 9%, with every sign right, which passed our check. In those oxides, Nb's in SrTiO₃ was 1% too large, and Sn's in In₂O₃ 37% too small. It has no layered host."], "members": [{"member": "2% of the Mo sites (3.7×10²⁰ cm⁻³)", "note": "In r²SCAN, TASK and LAK its carriers are neither clearly free nor clearly bound. In TASK the undoped host has a valley further into the gap than the edge that is followed.", "r²SCAN+rVV10": -2.14}, {"member": "4.17% of the Mo sites (7.7×10²⁰ cm⁻³)", "note": "In r²SCAN and LAK its carriers are neither clearly free nor clearly bound. In HSE06 a band edge isn't well defined.", "r²SCAN+rVV10": -1.01}, {"member": "12.5% of the Mo sites (2.3×10²¹ cm⁻³)", "note": "In HSE06 its carriers are neither clearly free nor clearly bound. In HSE06 a band edge isn't well defined.", "r²SCAN+rVV10": 0.12}]}, {"quantity": "the strain across c over the dopants' density, in Å³", "methods_and_checks": ["r²SCAN+rVV10 in VASP 6.6.1 (our patched build): the stress of an ordered supercell, relaxed at the undoped lattice, over the host's stiffness. Against measured lattices, for 17 dopants in Si, Ge, diamond, GaAs, GaSb and two oxides, the median error in the strain over the dopants' density was 0.25 Å³, or 9%, with every sign right, which passed our check. In those oxides, Nb's in SrTiO₃ was 1% too large, and Sn's in In₂O₃ 37% too small. It has no layered host."], "members": [{"member": "2% of the Mo sites (3.7×10²⁰ cm⁻³)", "note": "In r²SCAN, TASK and LAK its carriers are neither clearly free nor clearly bound. In TASK the undoped host has a valley further into the gap than the edge that is followed.", "r²SCAN+rVV10": 5.68}, {"member": "4.17% of the Mo sites (7.7×10²⁰ cm⁻³)", "note": "In r²SCAN and LAK its carriers are neither clearly free nor clearly bound. In HSE06 a band edge isn't well defined.", "r²SCAN+rVV10": 5.25}, {"member": "12.5% of the Mo sites (2.3×10²¹ cm⁻³)", "note": "In HSE06 its carriers are neither clearly free nor clearly bound. In HSE06 a band edge isn't well defined.", "r²SCAN+rVV10": 3.48}]}, {"quantity": "the strain along c over the dopants' density, in Å³", "methods_and_checks": ["r²SCAN+rVV10 in VASP 6.6.1 (our patched build): the stress of an ordered supercell, relaxed at the undoped lattice, over the host's stiffness. Against measured lattices, for 17 dopants in Si, Ge, diamond, GaAs, GaSb and two oxides, the median error in the strain over the dopants' density was 0.25 Å³, or 9%, with every sign right, which passed our check. In those oxides, Nb's in SrTiO₃ was 1% too large, and Sn's in In₂O₃ 37% too small. It has no layered host."], "members": [{"member": "2% of the Mo sites (3.7×10²⁰ cm⁻³)", "note": "In r²SCAN, TASK and LAK its carriers are neither clearly free nor clearly bound. In TASK the undoped host has a valley further into the gap than the edge that is followed.", "r²SCAN+rVV10": -17.76}, {"member": "4.17% of the Mo sites (7.7×10²⁰ cm⁻³)", "note": "In r²SCAN and LAK its carriers are neither clearly free nor clearly bound. In HSE06 a band edge isn't well defined.", "r²SCAN+rVV10": -13.51}, {"member": "12.5% of the Mo sites (2.3×10²¹ cm⁻³)", "note": "In HSE06 its carriers are neither clearly free nor clearly bound. In HSE06 a band edge isn't well defined.", "r²SCAN+rVV10": -6.59}]}]}